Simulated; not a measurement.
{"subject": "Diffusion of one Ag adatom on Hf(0001)", "series": ["Adatoms on Hf(0001), in which the adatom changes", "Ag adatoms on metals' close-packed faces, in which the substrate's metal changes"], "substrate": "The cell has Hf₆₄ and one adatom, in 12.64 × 12.64 Å at 60°, and is 22.8 Å high. It was cut from the hcp crystal (a = 3.160 Å in PBEsol, and r²SCAN+rVV10's c/a of 1.577), with close-packed rows along x, and its lowest 32 atoms are held. The clean slab was relaxed in each semilocal method, also from one random shake, which found nothing lower by over 0.02 eV. No other reconstruction was tried, whatever the real face does.", "method": {"PBEsol": "Plane-wave PAW in the DFT code, with a cutoff of 420 eV (the middle of a smooth one), 3 × 3 k-points centred on Γ, Gaussian smearing of 0.15 eV extrapolated to zero, and a dipole correction. Sites and saddles were run without spin, unless a test of each found a lower magnetic state. Each site and saddle is converged to 0.03 eV/Å on DFT's own forces, and each saddle's DFT curvature along its path is negative or nearly zero, unless a doubt says otherwise. Forces had an SCF tolerance of 1e-6 eV an atom, which is looser than the default. Each energy had the default, and the program's search for lower electronic states. In a magnetic slab that search keeps the order of the slab's moments.", "r²SCAN+rVV10": "Converged in the same way at its own lattice constant (+0.8%), with a cutoff of 450 eV. Its points began at PBEsol's, and it had no search of its own for other sites or paths.", "RPBE": "Converged in the same way at its own lattice constant (+2.3%), with a cutoff of 420 eV. Its points began at PBEsol's, and it had no search of its own for other sites or paths.", "search": "The learned potential PET-MAD-S v1.6.0, corrected to this case's 12 PBEsol points, proposed the structures. From 6 unlike places it found 2 sites and traced 2 paths between sites, and 4 exchanges with one surface atom, of which DFT followed the lowest if it came within about 0.6 eV of the hops. Every energy here is DFT's, but which sites a saddle joins, and the stability of each point in other directions, rest on that corrected potential. An exchange that DFT didn't follow can still end far below the adatom's lowest site.", "left_out": "The energies have no zero-point or thermal part, and no spin–orbit coupling. The cell is neutral, and the surface has no defects but those named."}, "known_errors": ["Against 87 measured barriers on flat faces, mostly of metals, r²SCAN+rVV10's median error is 26% (0.08 eV), more often too high than too low, which misses our mark of 20%. Between cases that share an adatom or a substrate and differ by over 0.1 eV, it has the right order in 169 of 186 pairs, with a mean error of 47% of the mean difference. The measurements have errors too, and those of different laboratories sometimes differ severalfold. On the 67 that all three have, the median errors are 25% in r²SCAN+rVV10, 26% in PBEsol and 19% in RPBE.", "Against 26 measured adsorption energies of metal atoms, nearly all on metals, r²SCAN+rVV10's median error is 26% (0.53 eV; always guessing the measured median gives 15%), and it binds too strongly in 21. That misses our mark of 10%.", "A harder search from other starts, begun on another potential, was made for 24 random cases of this sort. It changed none of 31 barriers by over 0.03 eV, and 2 more had a value in only one of the searches. Rearranged structures are only met by chance, and it met one over 0.1 eV below the usual search's lowest in 1 of those cases. In one its lowest site was 1.6 eV (20%) higher.", "In 15 random cases on flat metals, two more layers with a finer k-mesh and more vacuum changed barriers by a mean of 0.01 eV (2% of their mean size) and at most 0.03 eV, and adsorption energies by a mean of 0.04 eV (1% or less of their mean size) and at most 0.14 eV. In 1 case the larger cell gave no barrier. In one more the two cells' lowest sites were unlike structures, 2.8 eV apart.", "In 11 random cases on flat metals, a wider cell changed barriers by a mean of 0.01 eV (3% of their mean size) and at most 0.07 eV, and adsorption energies by a mean of 0.04 eV (1% of their mean size) and at most 0.11 eV. In one more the two cells' lowest sites were unlike structures, 1.1 eV apart."], "meanings": "An adsorption energy is from the clean slab and the free atom, and is negative where the atom binds. A barrier for hopping is the highest saddle on the lowest route that was found from the adatom's lowest site to a copy of it, less that site's energy. A structure counts as rearranged, and not as a site, if an atom of the slab has left its place, or if the adatom lies over 2 Å below where it would touch the slab from above (by covalent radii).", "doubts": ["Some of these results are doubtful; see the notes after them."], "energies_eV": {"barrier for hopping, in the easiest direction": {"PBEsol": 0.11, "r²SCAN+rVV10": 0.111, "RPBE": 0.105}, "adsorption energy": {"PBEsol": -3.363, "r²SCAN+rVV10": -3.354, "RPBE": -2.584}}, "agreement_between_methods": ["The barrier for hopping spans 0.006 eV among these 3 methods, or 6% of their mean size.", "The adsorption energy spans 0.779 eV among these 3 methods, or 25% of their mean size.", "They agree on the sign of each energy that more than one of them gives."], "rates_per_second": {"about": "At 25, 100, 250 and 400 °C, for crossing one copy of that saddle from the site that its barrier counts from, by transition-state theory with no tunnelling or recrossing. Every method takes PBEsol's prefactors, which treat the adatom alone, on a held slab, as a quantum harmonic oscillator. The prefactors haven't been checked against measurements, and an error of 0.1 eV in a barrier changes a rate 49-fold at 25 °C and 5.6-fold at 400 °C.", "hopping, in the easiest direction": {"prefactor": "1.4e12, 1.4e12, 1.4e12, 1.4e12 (from vibrations of 1.8, 1.8 and 3.6 THz at the site, and 2.4 and 3.7 THz across the saddle)", "note": "The barrier is under 3 kT from 250 °C in PBEsol, r²SCAN+rVV10 and RPBE. The motion is then no longer by separate hops, and the rate is only a scale.", "PBEsol": "1.9e10, 4.5e10, 1.2e11, 2.1e11", "r²SCAN+rVV10": "1.8e10, 4.3e10, 1.2e11, 2.0e11", "RPBE": "2.3e10, 5.2e10, 1.3e11, 2.2e11", "fastest_over_slowest": "1.3, 1.2, 1.1, 1.1"}}, "routes_in_PBEsol": {"barrier for hopping, in the easiest direction": "Routes of this height span the whole plane. On the corrected potential one of them has 2 moves, of 1.8 and 1.8 Å, and advances by (1.6, 2.7) Å."}, "sites_and_saddles_in_PBEsol": {"lowest site": {"place": "an fcc hollow (above no atom of the second layer)", "nearest_neighbours_A": "3 Hf at 2.81", "height_over_the_clean_slab's_outermost_atom_A": 2.1, "most_displaced_atom_of_the_slab": "Hf, by 0.04 Å", "adatom's_Hirshfeld_moment_muB": 0.0, "change_in_the_work_function_eV": -0.11, "atoms_around_the_adatom_A": "Ag 0.00 0.00 0.00; Hf 1.62 0.93 -2.11; Hf -1.62 0.93 -2.11; Hf 0.00 -1.87 -2.11; Hf 0.00 3.64 -2.07; Hf 3.16 -1.83 -2.07; Hf -3.16 -1.83 -2.07"}, "saddle of the hop": {"energy_over_the_lowest_site_eV": 0.11, "place": "a bridge", "nearest_neighbours_A": "2 Hf at 2.74, 1 Hf at 3.27", "height_over_the_clean_slab's_outermost_atom_A": 2.12, "most_displaced_atom_of_the_slab": "Hf, by 0.12 Å", "adatom's_Hirshfeld_moment_muB": 0.0, "change_in_the_work_function_eV": -0.1, "adatom's_rough_share_of_the_motion_along_the_path": 0.98, "atoms_around_the_adatom_A": "Ag 0.00 0.00 0.00; Hf 0.90 -1.39 -2.18; Hf -0.75 1.48 -2.18; Hf -2.21 -1.28 -2.03; Hf 2.42 1.40 -2.05; Hf -0.70 -0.40 -4.48"}, "other site 1": {"energy_over_the_lowest_site_eV": 0.057, "place": "an hcp hollow (above an atom of the second layer)", "nearest_neighbours_A": "3 Hf at 2.82", "height_over_the_clean_slab's_outermost_atom_A": 2.14, "most_displaced_atom_of_the_slab": "Hf, by 0.03 Å", "adatom's_Hirshfeld_moment_muB": 0.0, "change_in_the_work_function_eV": -0.1, "atoms_around_the_adatom_A": "Ag 0.00 0.00 0.00; Hf 1.59 -0.92 -2.14; Hf 0.00 1.84 -2.14; Hf -1.60 -0.92 -2.14; Hf 3.16 1.82 -2.11; Hf 0.00 -3.65 -2.11; Hf -3.17 1.82 -2.11"}}, "clean_surface": {"work_function_eV": {"PBEsol": 4.44, "r²SCAN+rVV10": 4.34, "RPBE": 4.19}, "top_layer's_d_band_centre_from_the_Fermi_level_eV": {"PBEsol": {"Hf": 1.63}}, "largest_Hirshfeld_moment_of_an_atom_muB": {"PBEsol": 0.0, "r²SCAN+rVV10": 0.88, "RPBE": 0.59}}, "free_atom": {"moment_muB": {"PBEsol": 1.0, "r²SCAN+rVV10": 1.0, "RPBE": 1.0}}, "notes_on_the_results": {"doubts": ["The clean slab is magnetic in r²SCAN+rVV10 (up to 0.88 μB on an atom) and RPBE (up to 0.59 μB on an atom), but not in PBEsol. That magnetism may be an error of the functional, which its values then carry."]}, "run_times": ["r²SCAN+rVV10 relaxation of a bulk metal in the DFT code (2 atoms): 16 s on 8 vCPUs (AMD EPYC).", "r²SCAN+rVV10 relaxation of a clean slab (64 atoms): 4,021 s on 16 vCPUs (AMD EPYC).", "PBEsol relaxation of a bulk metal in the DFT code (2 atoms): 10 s on 8 vCPUs (AMD EPYC).", "PBEsol relaxation of a clean slab, 2 runs (64 atoms): 178 to 655 s each on 16 vCPUs (AMD EPYC).", "search for sites and paths on the learned potential PET-MAD-S v1.6.0 (65 atoms): 117 s on 8 vCPUs (Intel Xeon).", "PBEsol single points that steer the search in the DFT code, 2 runs (65 atoms): 126 to 458 s each on 16 vCPUs (AMD EPYC 9755, Intel Xeon).", "search for sites and paths on the learned potential PET-MAD-S v1.6.0, corrected to the DFT points so far, 2 runs (65 atoms): 84 to 180 s each on 8 vCPUs (Intel Xeon).", "PBEsol points that settle a minimum, and its search for lower states, in the DFT code, 2 runs (65 atoms): 664 to 682 s each on 16 vCPUs (AMD EPYC).", "PBEsol points that settle a saddle, and its search for lower states, in the DFT code (65 atoms): 1,111 s on 16 vCPUs (AMD EPYC).", "PBEsol single point of a clean slab, with the search for lower states, in the DFT code (64 atoms): 679 s on 16 vCPUs (AMD EPYC).", "PBEsol states of a free atom in the DFT code (1 atoms): 9 s on 8 vCPUs (AMD EPYC).", "PBEsol single points for the adatom's vibrations in the DFT code, 2 runs (65 atoms): 422 to 594 s each on 16 vCPUs (AMD EPYC, Intel Xeon).", "r²SCAN+rVV10 single point of a clean slab, with the search for lower states, in the DFT code (64 atoms): 1,339 s on 16 vCPUs (AMD EPYC).", "r²SCAN+rVV10 states of a free atom in the DFT code (1 atoms): 28 s on 8 vCPUs (AMD EPYC).", "r²SCAN+rVV10 points that settle a minimum, and its search for lower states, in the DFT code, 2 runs (65 atoms): 2,163 to 4,508 s each on 16 vCPUs (AMD EPYC, Intel Xeon).", "r²SCAN+rVV10 points that settle a saddle, and its search for lower states, in the DFT code (65 atoms): 7,889 s on 16 vCPUs (Intel Xeon).", "RPBE relaxation of a bulk metal in the DFT code (2 atoms): 22 s on 8 vCPUs (AMD EPYC).", "RPBE relaxation of a clean slab, 2 runs (64 atoms): 407 to 859 s each on 16 vCPUs (AMD EPYC).", "RPBE single point of a clean slab, with the search for lower states, in the DFT code (64 atoms): 857 s on 16 vCPUs (AMD EPYC).", "RPBE states of a free atom in the DFT code (1 atoms): 10 s on 8 vCPUs (AMD EPYC).", "RPBE points that settle a minimum, and its search for lower states, in the DFT code, 2 runs (65 atoms): 966 to 2,004 s each on 16 vCPUs (AMD EPYC, Intel Xeon).", "RPBE points that settle a saddle, and its search for lower states, in the DFT code (65 atoms): 1,253 s on 16 vCPUs (AMD EPYC)."]}